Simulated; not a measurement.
{"formula": "V6IrAl", "space_group": "Pm-3", "property": "electric field gradients and quadrupole couplings", "method": {"name": "r²SCAN", "program": "dft", "known_error": "In our tests on 74 crystals, 83 quadrupole couplings of various elements lay typically 10% from the measured ones, and within 25% four times in five, though small ones can be far off."}, "notes": ["The gradients are for atoms at rest. Vzz is the tensor's principal value of largest size. A coupling is the size of eQVzz/h, for the isotope's tabulated quadrupole moment Q (Stone, IAEA, INDC(NDS)-0833, 2021).", "Spin–orbit coupling is left out, which can move the gradients at and beside Ir. In our tests it moved some heavy elements' by next to nothing, and Bi's in Bi₂Se₃ by over half."], "structure": {"cell": {"a": 4.76}, "sites": [["V", "6f", 0.2476, 0, 0.5], ["Ir", "1a", 0, 0, 0], ["Al", "1b", 0.5, 0.5, 0.5]], "relaxed_in": "r²SCAN", "starting_structure": "a calculated one from the Open Quantum Materials Database"}, "values": {"sites": {"V": {"Vzz_1e21_V_per_m2": -2.71, "asymmetry": 0.47, "Vzz_axis": "along ⟨100⟩", "isotope": "51V", "quadrupole_coupling_size_MHz": 3.41, "highest_NQR_line_MHz": 0.713}, "Ir": {"Vzz_1e21_V_per_m2": 0.0}, "Al": {"Vzz_1e21_V_per_m2": 0.0}}}, "ground_state": {"method": "r²SCAN", "program": "dft", "energy_above_hull_meV_per_atom": 30, "magnetic_order": "none"}, "notes_on_the_results": {"notes": ["By Löwdin's projections, V's d orbitals hold 4.02 electrons, and dxy + dx²−y² − (dxz + dyz)/2 − dz² is +0.18, with z along the axis of Vzz. These counts move charge from anions to cations, so they compare only between sites with like neighbours, and to about 0.03 electron. A positive imbalance makes Vzz more positive, but uneven p orbitals, which aren't counted, often outweigh it."]}, "run_times": {"this_property": ["r²SCAN single point with electric field gradients (8 atoms, 3,456 k-points): 8 s on 16 vCPUs (AMD EPYC).", "r²SCAN single point with electric field gradients (8 atoms, 2,000 k-points): 14 s on 4 vCPUs (AMD EPYC).", "r²SCAN single point (8 atoms, 864 k-points): 15 s on 4 vCPUs (AMD EPYC).", "Together these used 4.1 vCPU-minutes."]}}